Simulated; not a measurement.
{"formula": "HfNbMo4", "space_group": "Cmmm", "property": "plasma frequency and Fermi velocity", "method": {"name": "r²SCAN", "program": "The DFT code and BoltzTraP2 26.3.1", "known_error": "In our tests on 28 metals, its plasma frequencies missed the measured ones by 13% in the median and were mostly too high, most of all in the magnets Fe and FeSn, at 1.7 and 2.6 times the measured."}, "notes": ["BoltzTraP2 interpolated the bands from 891 irreducible k-points. The sums over the Fermi surface are at 300 K, without spin–orbit coupling. The plasma frequency is Drude's, unscreened. All electrons are taken to have one mean free path λ, which isn't calculated. Correlations that make electrons heavier are left out."], "values": {"plasma_frequency_eV": 6.23, "rms_fermi_velocity_1e5_m_per_s": 7.23, "resistivity_times_mean_free_path_1e-16_ohm_m2": 9.43, "lowest_plasma_frequency_eV": 4.91, "highest_plasma_frequency_eV": 6.83, "resistivity_times_mean_free_path_along_best_axis_1e-16_ohm_m2": 7.95, "resistivity_times_mean_free_path_along_worst_axis_1e-16_ohm_m2": 14.9}, "structure": {"cell": {"a": 4.522, "b": 9.83, "c": 4.529}, "sites": [["Hf", "2a", 0, 0, 0], ["Nb", "2c", 0.5, 0, 0.5], ["Mo", "4i", 0, 0.3242, 0], ["Mo", "4j", 0, 0.1744, 0.5]], "relaxed_in": "r²SCAN", "starting_structure": "a calculated one from the Alexandria database"}, "ground_state": {"method": "r²SCAN", "program": "dft", "energy_above_hull_meV_per_atom": 30, "magnetic_order": "none"}, "notes_on_the_results": {"notes": ["The plasma frequency is 6.83 eV along a, 6.77 along c and 4.91 along b, with a root mean square of 6.23. On their own k-mesh, these sums have 0.48 states per eV and atom at the Fermi level.", "The resistivity times λ is 7.95 × 10⁻¹⁶ Ω m² along a, 7.99 along c and 14.9 along b, with a harmonic mean of 9.43."]}, "run_times": {"this_property": ["r²SCAN single point with band energies (6 atoms, 480 k-points, bands at 125 k-points): 17 s on 4 vCPUs (AMD EPYC).", "r²SCAN single point with band energies, 4 runs (6 atoms, 480 k-points): from 9 s (bands at 360 k-points) to 13 s (bands at 891 k-points) on 16 vCPUs, summing to 42 s.", "BoltzTraP2, band interpolation and Boltzmann transport, 3 runs (6 atoms, 7 bands): from 13 s (125 irreducible k-points) to 17 s (891 irreducible k-points) on 4 vCPUs (AMD EPYC), summing to 46 s.", "Together these used 15 vCPU-minutes."]}}